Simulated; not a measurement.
{"formula": "Zr2AlSn3", "space_group": "Amm2", "property": "optical response and colour of a metal", "method": {"name": "r²SCAN", "program": "dft", "known_error": "In our tests on 21 metals, its reflectance near 633 nm missed the measured one by 4 percentage points in the median, but by 19 to 28 in copper, TiN and AuAl₂, and in an earlier test by 38 in VN."}, "notes": ["The spectrum is that of independent particles, without local fields or spin–orbit coupling. The free electrons' damping isn't calculated, but taken as 0.1 eV. The transitions between bands are smeared by 0.1 eV, and their lifetimes, which would smooth peaks and dips, are left out.", "A reflectance is a flat surface's at normal incidence, and the colour is that of its mirror reflection in daylight. They and ε are means over polarisations. The film is free-standing and has that mean ε, and the sunlight is AM1.5G. The sphere is far smaller than the wavelength, and a value for a range is a mean over photon energy.", "The lowest plasmon is taken as the first energy at which ε₁ rises through zero with an ε₂ under 2, or under 5 if that zero is sharp. The strongest peak of energy loss can lie far higher. Over 8 eV ε₁ often grazes zero, so the plasmon can be many eV wide, and another zero could have counted. Its energy hasn't been tested against measurement."], "values": {"unscreened_plasma_energy_of_free_electrons_eV": 3.28, "least_unscreened_plasma_energy_over_polarisations_eV": 2.53, "polarisation_of_plasmon_and_onset": "along b", "lowest_plasmon_eV": 15.67, "interband_onset_eV": null, "reflectance_percent": {"450 nm": 53, "550 nm": 52, "633 nm": 52, "650 nm": 52}, "permittivity_at_633_nm": {"ε1": 9.6, "ε2": 24}, "interband_ε2": {"0.5 eV": 41, "0.75 eV": 29, "1 eV": 27, "1.25 eV": 26, "1.5 eV": 24, "2 eV": 23, "3 eV": 21, "5 eV": 14}, "colour_CIELAB": {"L*": 77, "a*": 0, "b*": -1, "C*": 1}, "sunlight_absorbed_by_an_opaque_piece_percent": 46, "daylight_through_a_10_nm_film_percent": 18, "width_of_hyperbolic_range_eV": 0.0, "absorption_of_a_small_sphere_in_water_um2_per_um3": {"400 to 700 nm": 9.7, "700 to 1350 nm": 4.4}, "mean_interband_ε2_from_800_to_2500_nm": 28}, "structure": {"cell": {"a": 4.124, "b": 4.069, "c": 15.582}, "sites": [["Zr", "2a", 0, 0, 0], ["Zr", "2b", 0.5, 0, 0.2039], ["Al", "2a", 0, 0, 0.3504], ["Sn", "2a", 0, 0, 0.6711], ["Sn", "2b", 0.5, 0, 0.5326], ["Sn", "2b", 0.5, 0, 0.853]], "relaxed_in": "r²SCAN", "starting_structure": "a guess, made by putting other elements into a structure that a learned potential had relaxed, and scaling its cell"}, "ground_state": {"method": "r²SCAN", "program": "dft", "energy_above_hull_meV_per_atom": 21, "magnetic_order": "none"}, "notes_on_the_results": {"notes": ["The free electrons' plasma energy is 3.28 eV (2.9 along a, 4.2 along b and 2.5 along c). The plasmon is given for light polarised along b, where the crystal conducts best. That polarisation's ε₁ first rises through zero at 0.78 eV, but with an ε₂ of 21 that is too damped to count as a plasmon. The lowest zero that is sharp, or has little loss, is the plasmon at 15.67 eV.", "For light polarised along b, the ε₂ of the transitions between bands is already over 1 at 0.3 eV, the lowest energy that is looked at, so no onset is given. A clear window, in which it stays under 1 just above the plasmon, is looked for only where the plasmon lies under 5 eV.", "At 633 nm, depending on the polarisation, it reflects 48% along a, 52% along b and 54% along c, a contrast of 6 points.", "The absorption of a small sphere of it in water has no strong, clear peak between 0.5 and 5 eV, but rises to 37 μm² per μm³ by 5 eV. The sphere's plasmon needs ε₁ near −3.5 and a small ε₂.", "From 2.57 eV to 3.52 eV, ε₁ is negative for one polarisation and positive for another, and that is the widest of several such stretches. But to count as hyperbolic it has to be larger in size than ε₂ in both, and no such range is 0.05 eV wide. Within that stretch it comes nearest at 3.04 eV, where ε is 8.7 + 23i along a, 2.3 + 21i along b and −2.9 + 18i along c."]}, "run_times": {"this_property": ["r²SCAN single point with independent-particle optics (6 atoms, 540 k-points, 270-point k-mesh for the optics, 83 bands, k·p interpolation between the k-points): 79 s on 4 vCPUs (AMD EPYC)."]}}